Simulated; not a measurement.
{"formula": "AlSnSbO6", "space_group": "P-31c", "property": "point defect", "of": {"defect": "N on O's site"}, "method": {"name": "HSE06 supercell at one k-point, with the atoms held where r²SCAN left them after a search in PBEsol, and corrected for its size, with a higher spin's energy counted from its closed shell's by a second code", "program": "VASP 6.6.1, with our DFT code for the band gap and the permittivities, our DFT code for the energy of a higher spin against its closed shell, and pydefect 0.10.1 for the correction", "known_error": "Only two deep acceptors' levels were checked, which were 0.06 and 0.13 eV deeper than measured. None of those checks against measurement had a state whose energy was counted from its closed shell's by a second code, as one is here."}, "notes": ["Charges from +3 to −1 were calculated, in a supercell of 72 atoms whose images lie 10.0 Å apart. There, at one mean-value k-point, away from Γ, VASP relaxed 15 defect structures with PBEsol, and then, with r²SCAN, the best at each charge that the defect held. A relaxation stops, often at its first step in the second functional, once it is predicted to gain under 4 meV more in the first or 8 meV in the second, and that gain is counted. One that runs out of steps may have up to 50 meV left. The size correction (after Kumagai and Oba) uses a static permittivity of 10.7 to 12.3 by axis.", "The remaining notes are on the crystal's structure and ground state.", "The gap in r²SCAN is typically 20 to 30% too narrow, by our tests."], "caution": "Some of these results are doubtful; see the notes after them.", "structure": {"cell": {"a": 4.997, "c": 8.867}, "sites": [["Al", "2c", "1/3", "2/3", 0.25], ["Sn", "2b", 0, 0, 0], ["Sb", "2d", "2/3", "1/3", 0.25], ["O", "12i", 0.0113, 0.3521, 0.1323]], "relaxed_in": "r²SCAN", "starting_structure": "a calculated one from the Alexandria database"}, "values": {"host_band_gap_eV": 3.56, "stable_charges": null, "transition_levels": [{"charges": "+3/+2", "above_valence_band_eV": null, "below_conduction_band_eV": null}, {"charges": "+2/+1", "above_valence_band_eV": null, "below_conduction_band_eV": null}, {"charges": "+1/0", "above_valence_band_eV": null, "below_conduction_band_eV": null}, {"charges": "0/-1", "above_valence_band_eV": 2.9, "below_conduction_band_eV": 0.66}]}, "ground_state": {"method": "r²SCAN", "program": "our DFT code", "energy_above_hull_meV_per_atom": 42, "magnetic_order": "none"}, "notes_on_the_results": {"notes": ["VASP then ran HSE06 on five of the defect's structures and on the perfect cell, with the atoms held. Those are the states that were stable in r²SCAN or might become so, and the hybrid hasn't tested any other charge. The valence-band top is the perfect cell's highest level, moved by r²SCAN's step from its k-point to the true top, and the gap of 3.6 eV is HSE06's by our DFT code. These values leave out spin–orbit coupling, which hardly changes the ground state's gap.", "The level (0/−1) lies 2.90 eV above the valence-band top and 0.66 eV below the conduction-band bottom.", "At a charge of −1, it has 1 Al at 1.88 Å, 1 Sb at 1.94 Å and 1 Sn at 2.02 Å, where O had 1 Al at 1.90 Å, 1 Sb at 1.98 Å and 1 Sn at 2.09 Å. At a charge of 0, with one unpaired electron and 78% of the atoms' spin on one N, it has 1 Al at 1.93 Å, 1 Sb at 2.02 Å and 1 Sn at 2.10 Å, where O had 1 Al at 1.90 Å, 1 Sb at 1.98 Å and 1 Sn at 2.09 Å. At a charge of +1, it has 1 O at 1.54 Å, 1 Sb at 2.14 Å and 1 Sn at 2.20 Å, where O had 1 Al at 1.90 Å, 1 Sb at 1.98 Å and 1 Sn at 2.09 Å (of which 1 Al is now 2.11 Å away), and lies 0.6 Å off the site, and one O atom has moved 0.7 Å towards the defect's site. At a charge of +2, with one unpaired electron and 62% of the atoms' spin on one N, it has 1 O at 1.36 Å and 1 Sn at 2.24 Å, where O had 1 Al at 1.90 Å, 1 Sb at 1.98 Å and 1 Sn at 2.09 Å (of which 1 Al is now 2.44 Å away and 1 Sb is now 2.26 Å away), and lies 0.7 Å off the site, and one O atom has moved 0.8 Å towards the defect's site. At a charge of +3, with two unpaired electrons and 56% of the atoms' spin on one N, it has 1 O at 1.29 Å, where O had 1 Al at 1.90 Å, 1 Sb at 1.98 Å and 1 Sn at 2.09 Å (of which 1 Al is now 2.45 Å away, 1 Sn is now 2.44 Å away and 1 Sb is now 2.48 Å away), and lies 0.8 Å off the site.", "Where a closed shell's last filled and first empty orbitals lay close in energy and were at least partly localised, our DFT code relaxed it in r²SCAN both without spin and as a triplet. For the charge of +3, where they lay 0.56 eV apart, the triplet was then relaxed in VASP too, and there it lies 0.09 eV lower than the closed shell, and so takes its place. So the spin at +3 is unsure in r²SCAN. Our DFT code then ran HSE06 on both spins, each held at its own structure in r²SCAN. The higher spin's energy is VASP's for the closed shell plus our DFT code's difference, and its atoms' spins are our DFT code's, by Hirshfeld's partition. In HSE06 the triplet at +3 is 0.13 eV lower than the closed shell, and takes its place. That is too near for HSE06 to settle the spin. No state with opposed spins and no net moment was sought.", "At a charge of +3, HSE06 leaves a force of 1.9 eV/Å, net of any in the perfect cell, on an atom, so that state might gain up to some tenths of an eV by relaxing.", "Each charge's spin was chosen at a k-point that splits degenerate levels, and in PBEsol unless another came close there or a triplet was run as above, so a higher one may be the true one. Only the nearest neighbours are listed, so longer bonds may be left out.", "The charge +1 came out stable by no more than this method's error, so it may not be stable at all. In the study in r²SCAN, the last hole at a charge of +3 is bound hardly more deeply, if at all, than one that traps itself in the perfect crystal, which gains 0.66 eV with its self-interaction avoided. So it may belong or pass to the host, and that charge may not be stable. HSE06 often makes so wide a gap too narrow, by a few tenths of an eV or, in the widest, by over 2 eV, so levels may lie further from one edge or both than is given, and one just inside the true gap may be missed.", "With two or more holes, this defect may have a lower structure than the search found, since the atoms around it can then bond or move in more ways than were tried. So the values that this is likeliest to change aren't given, and the others are for the structures that were found."]}, "run_times": {"this_property": ["Our DFT code, r²SCAN single point (18 atoms, 75 k-points): 11 s on 4 vCPUs (Intel Xeon).", "Our DFT code, HSE06 single point with band energies (18 atoms, 75 k-points, bands at 1 k-point): 76 s on 16 vCPUs (Intel Xeon).", "Our DFT code, r²SCAN single point with band energies (18 atoms, 144 k-points, bands at 4 k-points): 13 s on 4 vCPUs (Intel Xeon).", "Our DFT code, r²SCAN DFPT Γ-point phonons, permittivity and Born charges with their ground state (18 atoms, 75 k-points, further k-points of its own for the field's response): 55 s on 16 vCPUs (Intel Xeon).", "pydefect, finite-size charge corrections, 23 runs: 1 to 6 s each on 4 vCPUs, summing to 53 s.", "Our DFT code, r²SCAN relaxation of a supercell's atoms, to compare its spins, 2 runs (72 atoms, 1 k-point): 73 s (3 steps) and 3.5 min (spin-polarised, 5 steps) on 4 vCPUs (Intel Xeon).", "Our DFT code, HSE06 single point of a supercell, to compare its spins, 2 runs (72 atoms, 1 k-point): 4.1 min and 9.2 min (spin-polarised) on 4 vCPUs (Intel Xeon).", "Its runs, timed or not, include those on the perfect crystal, and the semilocal search for the defect's structures."]}}